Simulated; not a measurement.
{"subject": "3C-SiC with Mg on 1.56% of the Si sites (7.6×10²⁰ cm⁻³)", "series": ["Dopants on 1.56% of the Si sites of 3C-SiC (7.6×10²⁰ cm⁻³)", "Mg on Si in 3C-SiC"], "host": {"name": "3C-SiC", "space_group": "F-43m", "conventional_vectors_ang": {"a": [4.357, 0.0, 0.0], "b": [0.0, 0.0, 4.357], "c": [0.0, -4.357, 0.0]}, "about": "Its lattice was relaxed beforehand in our DFT code, with r²SCAN.", "conduction_edge_at": "X", "valence_edge_at": "Γ"}, "cell": {"about": "One neutral dopant in a periodic cell with the undoped lattice, so the dopants form an ordered array, all of them substitutional, with no pairs, clusters or compensating defects. It doesn't show whether so much can be dissolved, or how much of it would be active in a real sample. In particular, one neutral dopant can't form a negative DX centre by taking another's electron.", "formula": "Si63C64Mg", "nearest_dopants_apart_ang": 12.3, "vectors_ang": [[0.0, 8.713, 8.713], [8.713, 0.0, 8.713], [8.713, 8.713, 0.0]]}, "structure": {"method": "r²SCAN in VASP 6.6.1 (our patched build), on a k-mesh of 3×3×3, through Γ, with our own optimiser. PBEsol first relaxed 6 starts with no symmetry in a cell of 64 atoms: the dopant on its site, with its neighbours moved out or in, with a bond broken in either of two ways, and shaken. r²SCAN then relaxed the lowest few there, each with the symmetry that it nearly had, and the best once more with no symmetry and a bond stretched. The lowest, and up to three others that might be lower at this concentration, were then relaxed in this cell. A form with less symmetry is taken only if it's lower by about 0.03 eV. In r²SCAN, a dopant whose valence differs from the replaced atom's began with a moment, and unless one is given lost it, or was lower without it. A hybrid's own relaxation, which wasn't run, might trap a carrier that this leaves free.", "site": "Si site, beside 4 C", "point_group": "-43m", "keeps_the_site's_symmetry": true, "dopant's_move_ang": 0.0, "bonds_ang": ["C 2.096", "C 2.096", "C 2.096", "C 2.096"], "moment_bohr_magnetons": 2.0, "the_replaced_atom's_bonds_ang": ["C 1.887", "C 1.887", "C 1.887", "C 1.887"], "atoms_near_the_dopant_ang": ["Mg 0.000 0.000 0.000", "C 1.210 -1.210 -1.210", "C 1.210 1.210 1.210", "C -1.210 -1.210 1.210", "C -1.210 1.210 -1.210", "Si 2.190 2.190 0.002", "Si -2.190 -2.190 0.002", "Si 2.190 0.002 2.190", "Si -0.002 -2.190 2.190", "Si -2.190 0.002 -2.190", "Si -0.002 2.190 -2.190", "Si 0.002 2.190 2.190", "Si -2.190 -0.002 2.190", "Si -2.190 2.190 -0.002", "Si 0.002 -2.190 -2.190", "Si 2.190 -0.002 -2.190", "Si 2.190 -2.190 -0.002", "C 3.270 1.090 -1.090", "C -1.090 -3.270 -1.090", "C 3.270 -1.090 1.090", "C 1.090 -3.270 1.090", "C -1.090 -1.090 -3.270", "C 1.090 1.090 -3.270", "C 1.090 -1.090 3.269", "C 1.090 3.270 -1.090", "C -3.270 -1.090 -1.090", "C -1.090 1.090 3.269", "C -1.090 3.270 1.090", "C -3.270 1.090 1.090"]}, "lattice_strain": {"method": "r²SCAN in VASP 6.6.1 (our patched build): the doped cell's stress, less the undoped cell's and corrected for the plane waves' cutoff and the forces left on its atoms, over the host's stiffness. This is the strain that would free the cell, to first order, averaged over the dopant's orientations. It includes the free carriers' own effect. The bands below are at the undoped lattice, and the gap's further change is the undoped host's under this strain, in r²SCAN.", "known_error": "Against measured lattices, for 17 dopants in Si, Ge, diamond, GaAs, GaSb and two oxides, the median error in the strain over the dopants' density was 0.25 Å³, or 9%, with every sign right, which passed our check. In those oxides, Nb's in SrTiO₃ was 1% too large, and Sn's in In₂O₃ 37% too small. It has no layered host.", "mean_linear_strain_percent": 0.183, "linear_strain_over_the_dopants'_density_ang3": 2.42, "gap's_further_change_eV": 0.004}, "bands": {"method": "Each method is a self-consistent run in VASP 6.6.1 (our patched build) on the structure above, with a Gaussian smearing of 0.08 eV and no spin–orbit coupling. Our own script unfolds its orbitals by projecting them on the host's Bloch states. A doped cell's band edge is where most of the weight of the host's edge state has gone, so the dopant's own states may lie in the gap beyond it. Where the dopant splits degenerate states, an edge or valley is the mean of those that fold onto one k-point of the cell. Changes are from the same cell with no dopant, and an edge's own shift is against the mean potential at the cores of the host's atoms beyond the dopant's neighbours. A share on an atom is that of the weight within all the atoms' spheres. Carriers count as free where over half of their orbital (or 35%, if that gives a whole number of them) lies on the host's few states nearest the edge, or nearly all on its nearest dozen, and the edge itself holds some. Two filled orbitals that share one such state evenly count as one. The plane waves reach 430 eV, with the PAW files C_GW, Mg_GW and Si_GW. Levels are from the doped cell's valence edge, and their ranges are over the k-points that were run. The dopant's own are the states with over a quarter of their weight on it, within the energies that were looked at. For these levels, an edge that isn't well defined is taken as the undoped cell's, aligned by the potential at the cores, or, in a cell with no free carriers or partly filled band, as its lowest empty level, if that is higher.", "known_error": "Which of a dopant's carriers are bound, and its own levels, weren't checked against measurements, and one dopant in a cell can't be a mixture of charge states. Mo on 6.25% of In₂O₃'s In sites has no free electrons here in HSE06, though measured Mo-doped films have 2 to 5×10²⁰ cm⁻³. In our tests on F in ZnO and Al in Si, a cutoff of 620 eV with finer grids moved the meta-GGAs' change of gap, Fermi level and mass by at most 1%. For Al in 54 atoms of Si, a finer k-mesh moved HSE06's by 3%, 1% and under 1%. The array's shape matters. For 147 dopants in two shapes of cell, scaled to one concentration, r²SCAN's change of gap differed by a median of 0.012 eV (28% of it), and for one in ten by over 0.04 eV, or more than its own size.", "r²SCAN, a meta-GGA": {"k_mesh": "6×6×6, through Γ", "spin": "It was started with a moment, and the array's moments are all parallel. An edge's level is the two spins' mean.", "outcome": "It gives no free carriers.", "moment_bohr_magnetons": {"cell": 2.0, "in_the_dopant's_sphere": 0.05, "in_its_neighbours'": 0.69}, "undoped_gap_eV": 1.72, "conduction_edge": {"shift_eV": 0.052, "weight_kept_percent": 99, "on_the_dopant_percent": 0.4, "minority_spin_over_majority_eV": 0.006}, "valence_edge": {"note": "It isn't well defined, since the dopant spreads its weight over levels that lie well apart.", "split_in_the_majority_spin_between": [{"shift_eV": -0.241, "weight_percent": 22}, {"shift_eV": 0.067, "weight_percent": 77}]}, "gap_between_the_cell's_filled_and_empty_bands_at_the_k_points_run_eV": -0.129, "valence_band_at_the_level_that_one_hole_for_each_dopant_would_reach": {"slope_over_the_undoped_band's": 0.82, "at_each_pair_of_k_points": [0.83, 0.82, 0.83, 0.82], "with_only_the_seven_nearest_put_down_to_the_array": 0.84, "with_the_array's_own_slowing": 0.74, "weight_kept_percent": 69, "on_the_dopant_percent": 1.1, "mostly_in_its_shell": "p", "on_the_replaced_atom_when_undoped_percent": 0.4}, "impurity_bands_in_the_gap": [{"spin": "minority", "mean_eV": 0.15, "range_eV": [-0.05, 0.6], "filled_percent": 93, "on_the_dopant_percent": 6, "on_its_neighbours_percent": 48, "can_hold_electrons": 1}, {"spin": "minority", "mean_eV": 0.54, "range_eV": [0.47, 0.6], "filled_percent": 3, "on_the_dopant_percent": 5, "on_its_neighbours_percent": 43, "can_hold_electrons": 2}], "energies_looked_at_eV": [-1.1, 5.3], "notes": ["The cell's own gap is negative, as its filled and empty bands overlap."]}, "TASK, a meta-GGA made for band gaps": {"k_mesh": "6×6×6, through Γ", "spin": "It was started with a moment, and the array's moments are all parallel. An edge's level is the two spins' mean.", "outcome": "It gives no free carriers.", "moment_bohr_magnetons": {"cell": 2.0, "in_the_dopant's_sphere": 0.05, "in_its_neighbours'": 0.72}, "undoped_gap_eV": 1.99, "conduction_edge": {"shift_eV": 0.057, "weight_kept_percent": 99, "on_the_dopant_percent": 0.3, "minority_spin_over_majority_eV": 0.002}, "valence_edge": {"note": "It isn't well defined, since the dopant spreads its weight over levels that lie well apart.", "split_in_the_majority_spin_between": [{"shift_eV": -0.245, "weight_percent": 24}, {"shift_eV": 0.07, "weight_percent": 75}]}, "gap_between_the_cell's_filled_and_empty_bands_at_the_k_points_run_eV": -0.131, "valence_band_at_the_level_that_one_hole_for_each_dopant_would_reach": {"slope_over_the_undoped_band's": 0.82, "at_each_pair_of_k_points": [0.83, 0.82, 0.82, 0.81], "with_only_the_seven_nearest_put_down_to_the_array": 0.84, "with_the_array's_own_slowing": 0.73, "weight_kept_percent": 65, "on_the_dopant_percent": 1.2, "mostly_in_its_shell": "p", "on_the_replaced_atom_when_undoped_percent": 0.4}, "impurity_bands_in_the_gap": [{"spin": "minority", "mean_eV": 0.1, "range_eV": [-0.12, 0.58], "filled_percent": 93, "on_the_dopant_percent": 5, "on_its_neighbours_percent": 46, "can_hold_electrons": 1}, {"spin": "minority", "mean_eV": 0.52, "range_eV": [0.45, 0.58], "filled_percent": 3, "on_the_dopant_percent": 4, "on_its_neighbours_percent": 42, "can_hold_electrons": 2}], "energies_looked_at_eV": [-1.1, 5.5], "notes": ["The cell's own gap is negative, as its filled and empty bands overlap."]}, "LAK, a meta-GGA made for gaps and bonding": {"k_mesh": "6×6×6, through Γ", "spin": "It was started with a moment, and the array's moments are all parallel. An edge's level is the two spins' mean.", "outcome": "It gives no free carriers.", "moment_bohr_magnetons": {"cell": 2.0, "in_the_dopant's_sphere": 0.06, "in_its_neighbours'": 0.7}, "undoped_gap_eV": 2.134, "conduction_edge": {"shift_eV": 0.049, "weight_kept_percent": 99, "on_the_dopant_percent": 0.4, "minority_spin_over_majority_eV": -0.002}, "valence_edge": {"note": "It isn't well defined, since the dopant spreads its weight over levels that lie well apart.", "split_in_the_majority_spin_between": [{"shift_eV": -0.224, "weight_percent": 27}, {"shift_eV": 0.085, "weight_percent": 71}]}, "gap_between_the_cell's_filled_and_empty_bands_at_the_k_points_run_eV": -0.12, "valence_band_at_the_level_that_one_hole_for_each_dopant_would_reach": {"slope_over_the_undoped_band's": 0.78, "at_each_pair_of_k_points": [0.79, 0.79, 0.79, 0.78], "with_only_the_seven_nearest_put_down_to_the_array": 0.8, "with_the_array's_own_slowing": 0.7, "weight_kept_percent": 65, "on_the_dopant_percent": 1.3, "mostly_in_its_shell": "p", "on_the_replaced_atom_when_undoped_percent": 0.4}, "impurity_bands_in_the_gap": [{"spin": "minority", "mean_eV": 0.18, "range_eV": [-0.01, 0.62], "filled_percent": 93, "on_the_dopant_percent": 6, "on_its_neighbours_percent": 49, "can_hold_electrons": 1}, {"spin": "minority", "mean_eV": 0.57, "range_eV": [0.5, 0.62], "filled_percent": 3, "on_the_dopant_percent": 5, "on_its_neighbours_percent": 44, "can_hold_electrons": 2}], "energies_looked_at_eV": [-1.1, 5.7], "notes": ["The cell's own gap is negative, as its filled and empty bands overlap."]}, "no_result": {"HSE06": "It wasn't run in this cell."}, "agreement": "The methods agree on the number of free carriers."}, "run_times": ["PBEsol relaxation of a doped cell in VASP, 6 runs (64 atoms): 161 to 268 s each on 8 vCPUs (AMD EPYC).", "r²SCAN relaxation of a doped cell in VASP (64 atoms): 323 s on 16 vCPUs (AMD EPYC).", "r²SCAN relaxation of a doped cell in VASP, 2 runs (64 to 128 atoms): 1,446 to 1,733 s each on 32 vCPUs (AMD EPYC).", "r²SCAN stress of the doped cell in VASP (128 atoms): 3,281 s on 32 vCPUs (AMD EPYC).", "r²SCAN stress of the undoped cell in VASP (128 atoms): 2,043 s on 32 vCPUs (AMD EPYC).", "r²SCAN bands of the doped cell in VASP (128 atoms): 3,049 s on 32 vCPUs (Intel Xeon).", "r²SCAN bands of the undoped cell in VASP (128 atoms): 2,183 s on 32 vCPUs (AMD EPYC).", "TASK bands of the doped cell in VASP (128 atoms): 3,763 s on 32 vCPUs (Intel Xeon).", "TASK bands of the undoped cell in VASP (128 atoms): 1,496 s on 32 vCPUs (Intel Xeon).", "LAK bands of the doped cell in VASP (128 atoms): 2,892 s on 32 vCPUs (AMD EPYC).", "LAK bands of the undoped cell in VASP (128 atoms): 1,936 s on 32 vCPUs (AMD EPYC)."]}